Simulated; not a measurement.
{"formula": "C8H10Cu2I3NO2", "space_group": "P-1", "property": "electric field gradients and quadrupole couplings", "method": {"name": "r²SCAN+rVV10", "program": "dft", "known_error": "In our tests on 74 crystals, 83 quadrupole couplings of various elements lay typically 10% from the measured ones, and within 25% four times in five, though small ones can be far off."}, "notes": ["The gradients are for atoms at rest. Vzz is the tensor's principal value of largest size. A coupling is the size of eQVzz/h, for the isotope's tabulated quadrupole moment Q (Stone, IAEA, INDC(NDS)-0833, 2021). A site's number counts its element's sites in the structure's order.", "Spin–orbit coupling is left out, which can move the gradients at and beside I. In our tests it moved some heavy elements' by next to nothing, and Bi's in Bi₂Se₃ by over half.", "Our tests had no ²H, and no ¹⁴N in a molecule. Where water or a CH₃, NH₃ or NH₄ group turns, a measured coupling is an average, and can be far smaller.", "The remaining notes are on the crystal's structure and ground state.", "r²SCAN binds monovalent Cu in halides too weakly against divalent Cu and the metal, by 0.3 to 0.5 eV for each Cu atom in our tests against measurement. So it makes the real CuCl, CuBr and CuI unstable, and halides with less Cu too stable.", "r²SCAN+rVV10 puts Cu's and Ag's filled d levels too high, so such a compound's gap is typically 0.6 to 1.1 eV too narrow, and can close."], "caution": "Some of these results are doubtful; see the notes after them.", "structure": {"cell": {"a": 8.041, "b": 8.552, "c": 10.907, "alpha": 87, "beta": 70.92, "gamma": 80}, "sites": [["N", "2i", 0.1431, 0.0159, 0.2759], ["H", "2i", 0.0787, 0.878, 0.1529], ["H", "2i", 0.1271, 0.7254, 0.4974], ["H", "2i", 0.1954, 0.1645, 0.3975], ["H", "2i", 0.2493, 0.0269, 0.7493], ["H", "2i", 0.3177, 0.4192, 0.5177], ["H", "2i", 0.2936, 0.2691, 0.6388], ["H", "2i", 0.3496, 0.8212, 0.231], ["H", "2i", 0.3721, 0.9752, 0.1136], ["H", "2i", 0.3647, 0.4473, 0.6648], ["H", "2i", 0.4105, 0.0039, 0.2628], ["Cu", "2i", 0.0708, 0.5712, 0.0617], ["Cu", "2i", 0.3633, 0.4459, 0.0659], ["C", "2i", 0.024, 0.963, 0.232], ["C", "2i", 0.0883, 0.8146, 0.5728], ["C", "2i", 0.0907, 0.1266, 0.3701], ["C", "2i", 0.1557, 0.9833, 0.7131], ["C", "2i", 0.214, 0.8718, 0.613], ["C", "2i", 0.3329, 0.9497, 0.2172], ["C", "2i", 0.3692, 0.3622, 0.5927], ["C", "2i", 0.4096, 0.8151, 0.5547], ["O", "2i", 0.4443, 0.7046, 0.4648], ["O", "2i", 0.4783, 0.1353, 0.4132], ["I", "2i", 0.1163, 0.54, 0.2902], ["I", "2i", 0.2024, 0.2553, 0.9677], ["I", "2i", 0.3509, 0.703, 0.9063]], "relaxed_in": "r²SCAN+rVV10", "starting_structure": "a measured one from the Crystallography Open Database"}, "values": {"sites": {"N": {"Vzz_1e21_V_per_m2": -1.69, "asymmetry": 0.11, "isotope": "14N", "quadrupole_coupling_size_MHz": 0.835, "highest_NQR_line_MHz": 0.65}, "H1": {"Vzz_1e21_V_per_m2": 2.71, "asymmetry": 0.1, "isotope": "2H", "quadrupole_coupling_size_MHz": 0.187, "highest_NQR_line_MHz": 0.145}, "H2": {"Vzz_1e21_V_per_m2": 2.75, "asymmetry": 0.05, "isotope": "2H", "quadrupole_coupling_size_MHz": 0.19, "highest_NQR_line_MHz": 0.145}, "H3": {"Vzz_1e21_V_per_m2": 2.66, "asymmetry": 0.1, "isotope": "2H", "quadrupole_coupling_size_MHz": 0.184, "highest_NQR_line_MHz": 0.142}, "H4": {"Vzz_1e21_V_per_m2": 2.82, "asymmetry": 0.03, "isotope": "2H", "quadrupole_coupling_size_MHz": 0.195, "highest_NQR_line_MHz": 0.148}, "H5": {"Vzz_1e21_V_per_m2": 2.71, "asymmetry": 0.1, "isotope": "2H", "quadrupole_coupling_size_MHz": 0.187, "highest_NQR_line_MHz": 0.145}, "H6": {"Vzz_1e21_V_per_m2": 2.79, "asymmetry": 0.09, "isotope": "2H", "quadrupole_coupling_size_MHz": 0.193, "highest_NQR_line_MHz": 0.149}, "H7": {"Vzz_1e21_V_per_m2": 2.65, "asymmetry": 0.08, "isotope": "2H", "quadrupole_coupling_size_MHz": 0.183, "highest_NQR_line_MHz": 0.141}, "H8": {"Vzz_1e21_V_per_m2": 2.72, "asymmetry": 0.09, "isotope": "2H", "quadrupole_coupling_size_MHz": 0.188, "highest_NQR_line_MHz": 0.145}, "H9": {"Vzz_1e21_V_per_m2": 2.75, "asymmetry": 0.09, "isotope": "2H", "quadrupole_coupling_size_MHz": 0.19, "highest_NQR_line_MHz": 0.147}, "H10": {"Vzz_1e21_V_per_m2": 2.67, "asymmetry": 0.11, "isotope": "2H", "quadrupole_coupling_size_MHz": 0.185, "highest_NQR_line_MHz": 0.143}, "Cu1": {"Vzz_1e21_V_per_m2": 2.92, "asymmetry": 0.56, "Vzz_axis": "at 78° to its shortest bond (to Cu)", "isotope": "63Cu", "quadrupole_coupling_size_MHz": 15.5, "highest_NQR_line_MHz": 8.17}, "Cu2": {"Vzz_1e21_V_per_m2": 1.77, "asymmetry": 0.88, "Vzz_axis": "at 79° to its shortest bond (to Cu)", "isotope": "63Cu", "quadrupole_coupling_size_MHz": 9.41, "highest_NQR_line_MHz": 5.27}, "C1": {"Vzz_1e21_V_per_m2": -3.51, "asymmetry": 0.6}, "C2": {"Vzz_1e21_V_per_m2": 3.39, "asymmetry": 0.28}, "C3": {"Vzz_1e21_V_per_m2": -3.52, "asymmetry": 0.64}, "C4": {"Vzz_1e21_V_per_m2": 3.42, "asymmetry": 0.19}, "C5": {"Vzz_1e21_V_per_m2": 3.14, "asymmetry": 0.42}, "C6": {"Vzz_1e21_V_per_m2": 4.39, "asymmetry": 0.11}, "C7": {"Vzz_1e21_V_per_m2": 5.35, "asymmetry": 0.05}, "C8": {"Vzz_1e21_V_per_m2": 3.05, "asymmetry": 0.94}, "O1": {"Vzz_1e21_V_per_m2": 15.0, "asymmetry": 0.29, "isotope": "17O", "quadrupole_coupling_size_MHz": 9.28, "highest_NQR_line_MHz": 2.74}, "O2": {"Vzz_1e21_V_per_m2": -14.7, "asymmetry": 0.04, "isotope": "17O", "quadrupole_coupling_size_MHz": 9.08, "highest_NQR_line_MHz": 2.72}, "I1": {"Vzz_1e21_V_per_m2": 27.7, "asymmetry": 0.32, "isotope": "127I", "quadrupole_coupling_size_MHz": 461, "highest_NQR_line_MHz": 136}, "I2": {"Vzz_1e21_V_per_m2": -33.7, "asymmetry": 0.57, "isotope": "127I", "quadrupole_coupling_size_MHz": 560, "highest_NQR_line_MHz": 159}, "I3": {"Vzz_1e21_V_per_m2": -31.6, "asymmetry": 0.6, "isotope": "127I", "quadrupole_coupling_size_MHz": 526, "highest_NQR_line_MHz": 149}}}, "ground_state": {"method": "r²SCAN+rVV10", "program": "dft", "energy_above_hull_meV_per_atom": 177, "magnetic_order": "none"}, "notes_on_the_results": {"notes": ["By Löwdin's projections, Cu1's d orbitals hold 9.88 electrons, and dxy + dx²−y² − (dxz + dyz)/2 − dz² is 0.00, with z along the axis of Vzz; Cu2's d orbitals hold 9.88 electrons, and dxy + dx²−y² − (dxz + dyz)/2 − dz² is −0.01, with z along the axis of Vzz. These counts move charge from anions to cations, so they compare only between sites with like neighbours, and to about 0.03 electron. A positive imbalance makes Vzz more positive, but uneven p orbitals, which aren't counted, often outweigh it.", "Where the asymmetry is near 1, Vzz's sign and axis say little.", "The remaining notes are on the crystal's structure and ground state.", "Its volume ends 7% smaller than in the measured structure from which it began. The calculation leaves out thermal and zero-point expansion.", "The ground state's band edges weren't searched for again with spin–orbit coupling, so its gap with that may be too wide."]}, "run_times": {"this_property": ["r²SCAN+rVV10 single point with electric field gradients (52 atoms, 72 k-points): 50 s on 16 vCPUs (AMD EPYC).", "r²SCAN+rVV10 single point (52 atoms, 72 k-points): 76 s on 16 vCPUs (AMD EPYC).", "Together these used 34 vCPU-minutes."]}}